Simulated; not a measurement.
{"formula": "LiCrGe2O6", "space_group": "P2_1/c", "property": "the elastic constants, and the bulk, shear and Young's moduli", "method": {"name": "small strains, starting from the crystal as relaxed in revPBE+D3", "program": "our DFT code", "run_in": "revPBE+D3", "as_run": ["Our DFT code strained the relaxed crystal, in revPBE+D3."], "in_general": "The cell is strained slightly along each independent direction, its atoms are relaxed, and the elastic constants are read from the stresses, in the ground state's own method and magnetic order. The moduli are Hill's means for a dense polycrystal at 0 K. They say how a perfect crystal gives at first, and nothing of when it yields or breaks. Our DFT code, VASP or ABINIT gives the forces and stresses, and our own scripts fit the constants to them. Outside our DFT code they also relax the atoms, and they correct VASP's stress for its cutoff."}, "notes": ["Our DFT code strained the relaxed crystal, in revPBE+D3."], "structure": {"cell": {"a": 9.623, "b": 8.723, "c": 5.342, "beta": 103.06}, "sites": [["Li", "4e", 0.242, 0.013, 0.4576], ["Cr", "4e", 0.2483, 0.6599, 0.455], ["Ge", "4e", 0.0548, 0.158, 0.8295], ["Ge", "4e", 0.4539, 0.1547, 0.2258], ["O", "4e", 0.1139, 0.1815, 0.1698], ["O", "4e", 0.133, 0.5057, 0.2371], ["O", "4e", 0.1362, 0.6662, 0.7369], ["O", "4e", 0.3561, 0.664, 0.1763], ["O", "4e", 0.3808, 0.2039, 0.495], ["O", "4e", 0.3875, 0.5298, 0.6657]], "relaxed_in": "revPBE+D3", "starting_structure": "a measured one from the Crystallography Open Database"}, "values": {"bulk_modulus_in_GPa": 105, "shear_modulus_in_GPa": 57, "Young's_modulus_in_GPa": 146}, "notes_on_the_results": {"notes": ["Elastic constants in GPa (atoms relaxed under strains of about 1%, x along a and y in the plane of a and b): C₁₁ = 192, C₁₂ = 80.6, C₁₃ = 68.8, C₂₂ = 169, C₂₃ = 62.6, C₃₃ = 167, C₄₄ = 56.1, C₅₅ = 65.6, C₆₆ = 63.4, C₁₅ = 9.7, C₂₅ = 3.3, C₃₅ = −3.8, C₄₆ = 5.0.", "A polycrystal, by Hill's mean: bulk modulus 105 GPa, shear modulus 57.5 GPa, Young's modulus 146 GPa, Poisson's ratio 0.27."]}, "run_times": {"this_calculation": ["Our DFT code, revPBE+D3 relaxation in a fixed cell for the elastic constants, 9 runs (40 atoms, 54 k-points, spin-polarised): from 59 s (2 steps) to 3.8 min (6 steps) on 16 vCPUs, summing to 21 min."]}}